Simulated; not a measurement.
{"formula": "Hf3RuIr2", "space_group": "Cmmm", "property": "relaxed structure and formation energy", "method": {"name": "r²SCAN", "program": "dft", "known_error": "On alloys and other crystals with few anions or none in our tests, it missed measured formation enthalpies by 0.05 eV per atom and volumes by 1.5% on average. Its competing phases and elements may have used any of our builds. Put on one zero, their energies agreed within 0.13 meV per atom in nine of ten, but about one magnetic run in fifty ended in another state."}, "notes": ["A learned potential took the relaxation's first steps, and DFT finished it. No distortion of lower symmetry was looked for, except any that an order of spins or orbitals brings, so the crystal may be unstable against one.", "The values with spin–orbit coupling rest on a further run, with no atom moved and the spins started along c. All the others leave it out.", "The hull is built from a list of measured and predicted phases of these elements, in the same method. Most of those were relaxed by a learned potential and then loosely by DFT, which in a few left the potential's cell as it was.", "In our tests the cohesive energies of 22 transition metals missed by 0.4 eV per atom on average, and a compound carries its elements' errors in proportion.", "The states at the Fermi level are averaged over about 0.1 eV.", "A label such as Hf1 counts that element's sites, in the structure's order.", "The formation energy is relative to hcp Hf, hcp Ru and fcc Ir.", "Our list of phases has no other structure of this formula, so none was compared.", "The magnetic orders were compared without spin–orbit coupling, which is strong on Ru, and can change which is lowest."], "caution": "Some of these results are doubtful; see the notes after them.", "structure": {"cell": {"a": 4.673, "b": 14.034, "c": 6.307}, "sites": [["Hf", "4k", 0, 0, 0.2507], ["Hf", "8n", 0, 0.3324, 0.2501], ["Ru", "4i", 0, 0.1672, 0], ["Ir", "2b", 0.5, 0, 0], ["Ir", "2c", 0.5, 0, 0.5], ["Ir", "4j", 0, 0.1661, 0.5]], "relaxed_in": "r²SCAN", "before_relaxation": {"source": "a calculated one from the Alexandria database", "space_group": "Cmmm", "cell": {"a": 4.564, "b": 13.676, "c": 6.695}, "sites": [["Hf", "4k", 0, 0, 0.2504], ["Hf", "8n", 0, 0.3325, 0.249], ["Ru", "4i", 0, 0.1667, 0], ["Ir", "2b", 0.5, 0, 0], ["Ir", "2c", 0.5, 0, 0.5], ["Ir", "4j", 0, 0.1659, 0.5]]}}, "values": {"formation_energy_eV_per_atom": -0.91, "energy_above_hull_meV_per_atom": 80, "cohesive_energy_eV_per_atom": 7.52, "band_gap_eV": 0.0, "states_at_fermi_level_per_eV_per_atom": 0.58, "unenhanced_sommerfeld_coefficient_mJ_per_K2_per_mol_of_atoms": 1.37, "density_g_per_cm3": 16.4, "volume_Å3_per_atom": 17.23, "magnetic_order": "ferromagnetic", "kind_of_order_is_decided_in_this_method": false, "net_moment_μB_per_formula_unit": 0.5, "formation_energy_with_spin_orbit_eV_per_atom": -0.915, "band_gap_with_spin_orbit_eV": 0.0, "dimensions_of_bonding": 3, "is_polar": false, "nearest_neighbours_Å": {"Hf–Ru": 2.8, "Hf–Ir": 2.81}, "neighbours": {"Hf1": "6 Ir (2 at 2.81 and 4 at 2.82 Å), 2 Ru at 2.83 Å and 6 Hf (1 at 3.14, 1 at 3.16 and 4 at 3.31 Å)", "Hf2": "3 Ru (1 at 2.80 and 2 at 2.82 Å), 5 Ir (3 at 2.82 and 2 at 2.83 Å) and 6 Hf (2 at 3.15, 2 at 3.29 and 2 at 3.31 Å)", "Ru": "8 Hf (2 at 2.80, 4 at 2.82 and 2 at 2.83 Å), 4 Ir (2 at 3.15 and 2 at 3.31 Å) and 2 Ru at 3.30 Å", "Ir1": "8 Hf (4 at 2.82 and 4 at 2.83 Å), 2 Ir at 3.15 Å and 4 Ru at 3.31 Å", "Ir2": "8 Hf (4 at 2.82 and 4 at 2.83 Å) and 6 Ir (2 at 3.15 and 4 at 3.30 Å)", "Ir3": "8 Hf (2 at 2.81 and 6 at 2.82 Å), 2 Ru at 3.15 Å and 4 Ir (2 at 3.30 and 2 at 3.32 Å)"}, "lowest_mixture_of_other_formulas": [{"formula": "HfIr", "space_group": "Cmcm", "share_of_atoms": 0.667, "formation_energy_eV_per_atom": -1.053, "structure_is_by_analogy": true}, {"formula": "HfRu", "space_group": "Pm-3m", "share_of_atoms": 0.333, "formation_energy_eV_per_atom": -0.864, "structure_is_from": "the Materials Project"}], "energy_above_that_mixture_meV_per_atom": 80}, "notes_on_the_results": {"notes": ["The magnetic order is undecided, since the lowest states are too close to rank with confidence. DFT often gives a metal weak moments that the real one lacks, so this one's may not be real.", "Its states at the Fermi level have no value with spin–orbit coupling, since the ground state and the further runs with it and without it don't all have the same net moment, which may or may not be the coupling's doing."]}, "run_times": {"relaxation_and_ground_state": ["The learned potential PET-MAD, first guess at the structure, which DFT may not use (12 atoms): 17 s on 4 vCPUs (Intel Xeon).", "r²SCAN single point, 7 runs (12 atoms): from 24 s (160 k-points, light settings) to 88 s (160 k-points, spin-polarised, light settings) on 4 vCPUs (Intel Xeon), summing to 5.7 min.", "r²SCAN single point, 11 runs: from 16 s (12 atoms, 432 k-points) to 2.5 min (24 atoms, 216 k-points, spin-polarised) on 16 vCPUs (Intel Xeon), summing to 17 min.", "r²SCAN relaxation, 3 runs: from 24 s (12 atoms, 432 k-points, 5 steps) to 5.6 min (24 atoms, 216 k-points, spin-polarised, 4 steps) on 16 vCPUs (Intel Xeon), summing to 7.2 min.", "r²SCAN single point, 2 runs (24 atoms, 80 k-points, spin-polarised, light settings): 81 to 82 s each on 16 vCPUs (Intel Xeon).", "r²SCAN single point with band energies (12 atoms, 432 k-points, bands at 214 k-points, spin-polarised): 92 s on 16 vCPUs (Intel Xeon).", "r²SCAN single point with density of states, 2 runs (12 atoms, 96 k-points, 768-point k-mesh for the density of states, spin-polarised): 33 to 36 s each on 16 vCPUs (Intel Xeon).", "r²SCAN+SOC single point with density of states (12 atoms, 96 k-points, 768-point k-mesh for the density of states): 2.0 min on 16 vCPUs (Intel Xeon).", "Together these used 8.7 vCPU-hours."]}}